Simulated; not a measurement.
{"formula": "GeSb2Te4", "space_group": "R3m", "property": "self-trapping of a carrier as a small polaron", "of": {"carrier": "electron"}, "method": {"name": "r²SCAN+rVV10 supercell at one k-point, searched from several distortions in PBEsol, with the carrier's self-interaction avoided by taking its energy from an orbital of the distorted, neutral cell and its forces from a run with a twentieth of it", "program": "VASP 6.6.1, with our DFT code for the permittivities", "known_error": "In 34 cases in oxides and halides, of which only three were free holes, it agreed with measurement on whether a carrier traps itself."}, "notes": ["A starting distortion around a single atom was calculated for Sb, and for no other element.", "Only a few of the crystal's bonds and sites were distorted, so a trap elsewhere isn't ruled out.", "The values leave out spin–orbit coupling.", "The remaining notes are on the crystal's structure and ground state.", "Without spin–orbit coupling, a narrow gap in r²SCAN+rVV10 of a compound of Sb, Te, Hg or Tl can be too wide as well as too narrow.", "With spin–orbit coupling a gap in r²SCAN+rVV10 is usually too narrow, so it needn't be nearer the real one than the gap without."], "caution": "The crystal's structure or ground state is in some doubt; see the notes after the results.", "structure": {"cell": {"a": 4.223, "c": 42.779}, "sites": [["Ge", "3a", 0, 0, 0], ["Sb", "3a", 0, 0, 0.2422], ["Sb", "3a", 0, 0, 0.4816], ["Te", "3a", 0, 0, 0.1081], ["Te", "3a", 0, 0, 0.3663], ["Te", "3a", 0, 0, 0.6164], ["Te", "3a", 0, 0, 0.8624]], "relaxed_in": "r²SCAN+rVV10", "starting_structure": "a calculated one from the Materials Project"}, "values": {"trapping_energy_eV": 0.0}, "ground_state": {"method": "r²SCAN+rVV10", "program": "our DFT code", "energy_above_hull_meV_per_atom": 17, "magnetic_order": "none"}, "notes_on_the_results": {"notes": ["The supercell has 49 atoms, and its images lie 11.2 Å apart. In that cell, at one mean-value k-point, away from Γ, VASP relaxed four starting distortions with PBEsol, in which none bound the electron, and then the likeliest of them with r²SCAN+rVV10. In r²SCAN+rVV10, at that k-point, the undistorted cell's lowest empty orbital is 47% on Te, 42% on Sb and 10% on Ge, counting only what lies within spheres about the atoms, which would miss much of it if it is s-like.", "No self-trapped electron was found. From the likeliest starting structure it spread too far to count as localised in both functionals, even when the forces that it exerts on the atoms were artificially increased. So the trapping energy is given as 0. A large polaron, wider than the cell, isn't ruled out.", "The remaining notes are on the crystal's structure and ground state.", "The crystal's relaxation moved far from the starting structure.", "Another structure of this formula, one from Alexandria in space group R-3m, lies 9 meV per atom below the crystal."]}, "run_times": {"this_property": ["Our DFT code, r²SCAN single point, 2 runs (7 atoms): 5 s (49 k-points) and 11 s (196 k-points) on 4 vCPUs (AMD EPYC).", "Our DFT code, r²SCAN single point with band energies, 6 runs (7 atoms, 121 k-points): from 10 s (bands at 15 k-points) to 18 s (bands at 88 k-points) on 4 vCPUs (AMD EPYC), summing to 75 s.", "Our DFT code, r²SCAN DFPT permittivity and Born charges with their ground state (7 atoms, 49 k-points): 7.0 min on 4 vCPUs (AMD EPYC).", "Our DFT code, r²SCAN DFPT Γ-point phonons with their ground state (7 atoms, 49 k-points): 7.3 min on 16 vCPUs (AMD EPYC)."]}}